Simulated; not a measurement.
{"formula": "K2Cu(CO3)2", "space_group": "Fdd2", "property": "Bader charges", "method": {"name": "r²SCAN+U (U = 3 eV on Cu), with Bader's analysis of the density", "program": "our DFT code", "known_error": "In our tests on over 100 crystals, our DFT code's and VASP's mean charges of an element differed by 0.01 e in the median, and by about 0.3 e at most, in perchlorates, where our DFT code's match a calculation with all the electrons."}, "notes": ["Sites are numbered by element in the order of the structure's list, and are given only where an element's atoms differ by 0.05 e or more.", "A Bader charge is not an oxidation state: in a salt it's usually smaller, and in an alloy it also counts how the atoms share the space.", "Our own script averages the atoms' charges, and gives any maximum of the density on a bond between two like atoms of a non-metal or metalloid to those atoms.", "The remaining notes are on the crystal's structure and ground state.", "In our tests on ten oxides and oxychlorides of divalent Cu, the gap in r²SCAN with a U missed measured ones by 0.4 eV on average, and was from 1.0 too narrow to 0.4 too wide.", "r²SCAN+U can choose the wrong magnetic order, or give one to a crystal that really has none."], "structure": {"cell": {"a": 11.38, "b": 17.725, "c": 6.112}, "sites": [["K", "16b", 0.0794, 0.2002, 0], ["Cu", "8a", 0, 0, 0.3085], ["C", "16b", 0.0813, 0.1268, 0.5099], ["O", "16b", 0.0607, 0.0888, 0.6793], ["O", "16b", 0.0818, 0.0958, 0.3166], ["O", "16b", 0.0997, 0.1996, 0.5169]], "relaxed_in": "r²SCAN+U (U = 3 eV on Cu)", "starting_structure": "a measured one from the Crystallography Open Database"}, "values": {"mean_charges_e": {"K": 0.88, "Cu": 1.23, "C": 2.35, "O": -1.28}, "charges_of_unlike_sites_e": {"O1": -1.32, "O2": -1.24, "O3": -1.28}, "mean_basin_volumes_Å3": {"K": 19.7, "Cu": 12.3, "C": 3.0, "O": 15.7}}, "ground_state": {"method": "r²SCAN+U", "program": "our DFT code", "energy_above_hull_meV_per_atom": 0, "magnetic_order": "ferromagnetic"}, "run_times": {"this_property": ["Our DFT code, r²SCAN+U single point with Bader charges (22 atoms, 192 k-points, spin-polarised): 77 s on 16 vCPUs (AMD EPYC)."]}}